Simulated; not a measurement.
{"formula": "V2W6Al", "space_group": "C2/m", "property": "relaxed structure and formation energy", "method": {"name": "r²SCAN", "program": "dft", "known_error": "On alloys and other crystals with few anions or none in our tests, it missed measured formation enthalpies by 0.05 eV per atom and volumes by 1.5% on average. Its competing phases and elements may have used any of our builds. Put on one zero, their energies agreed within 0.13 meV per atom in nine of ten, but about one magnetic run in fifty ended in another state."}, "notes": ["A learned potential took the relaxation's first steps, and DFT finished it. No distortion of lower symmetry was looked for, except any that an order of spins or orbitals brings, so the crystal may be unstable against one.", "The values with spin–orbit coupling rest on a further run, with no atom moved. All the others leave it out.", "The hull is built from a list of measured and predicted phases of these elements, in the same method. Most of those were relaxed by a learned potential and then loosely by DFT, which in a few left the potential's cell as it was.", "In our tests the cohesive energies of 22 transition metals missed by 0.4 eV per atom on average, and a compound carries its elements' errors in proportion.", "The states at the Fermi level are averaged over about 0.1 eV.", "A label such as W1 counts that element's sites, in the structure's order.", "The formation energy is relative to bcc V, bcc W and fcc Al.", "Our list of phases has no other structure of this formula, so none was compared."], "values": {"formation_energy_eV_per_atom": -0.034, "energy_above_hull_meV_per_atom": 89, "cohesive_energy_eV_per_atom": 6.78, "band_gap_eV": 0.0, "states_at_fermi_level_per_eV_per_atom": 0.67, "unenhanced_sommerfeld_coefficient_mJ_per_K2_per_mol_of_atoms": 1.59, "density_g_per_cm3": 14.93, "volume_Å3_per_atom": 15.22, "magnetic_order": "none", "formation_energy_with_spin_orbit_eV_per_atom": -0.028, "band_gap_with_spin_orbit_eV": 0.0, "states_at_fermi_level_with_spin_orbit_per_eV_per_atom": 0.56, "dimensions_of_bonding": 3, "is_polar": false, "nearest_neighbours_Å": {"V–W": 2.63, "W–W": 2.65, "W–Al": 2.72}, "neighbours": {"V": "11 W (6 at 2.63 to 2.77 and 5 at 3.11 to 3.18 Å), 1 V at 2.68 Å and 2 Al at 2.77 and 3.03 Å", "W1": "4 V (1 at 2.63, 2 at 3.11 and 1 at 3.18 Å), 9 W (6 at 2.70 to 2.72 and 3 at 3.13 to 3.14 Å) and 1 Al at 2.72 Å", "W2": "9 W (5 at 2.70 to 2.72 and 4 at 3.07 to 3.15 Å), 3 V (2 at 2.74 and 1 at 2.77 Å) and 2 Al at 3.12 Å", "W3": "4 V (2 at 2.64 and 2 at 3.15 Å), 8 W (4 at 2.65 to 2.72 and 4 at 3.07 to 3.17 Å) and 2 Al at 2.72 Å", "Al": "10 W (6 at 2.72 and 4 at 3.12 Å) and 4 V (2 at 2.77 and 2 at 3.03 Å)"}, "lowest_mixture_of_other_formulas": [{"formula": "V2W7", "space_group": "P-3m1", "share_of_atoms": 0.809, "formation_energy_eV_per_atom": -0.087, "structure_is_by_analogy": true}, {"formula": "VAl3", "space_group": "I4/mmm", "share_of_atoms": 0.148, "formation_energy_eV_per_atom": -0.336, "structure_is_from": "the Materials Project"}, {"formula": "VW7", "space_group": "P4/mmm", "share_of_atoms": 0.042, "formation_energy_eV_per_atom": -0.056, "structure_is_from": "OQMD"}], "energy_above_that_mixture_meV_per_atom": 89}, "structure": {"cell": {"a": 12.951, "b": 4.414, "c": 5.142, "beta": 111.2}, "sites": [["V", "4i", 0.1104, 0, 0.5721], ["W", "4i", 0.2221, 0, 0.1129], ["W", "4i", 0.3348, 0, 0.6681], ["W", "4i", 0.4439, 0, 0.2274], ["Al", "2a", 0, 0, 0]], "relaxed_in": "r²SCAN", "before_relaxation": {"source": "a calculated one from the Alexandria database", "space_group": "C2/m", "cell": {"a": 12.979, "b": 4.451, "c": 5.17, "beta": 111.15}, "sites": [["V", "4i", 0.1105, 0, 0.5725], ["W", "4i", 0.2221, 0, 0.1132], ["W", "4i", 0.3343, 0, 0.6674], ["W", "4i", 0.4436, 0, 0.2274], ["Al", "2a", 0, 0, 0]]}}, "notes_on_the_results": {"notes": ["No lower state came from starting with parallel or opposed spins. The first, coarse run had moments, which died in the relaxation."]}, "run_times": {"relaxation_and_ground_state": ["The learned potential PET-OMat, first guess at the structure, which DFT may not use (9 atoms): 10 s on 4 vCPUs (AMD EPYC).", "r²SCAN single point, 4 runs (9 atoms): from 14 s (243 k-points, light settings) to 22 s (60 k-points, spin-polarised) on 4 vCPUs (Intel Xeon), summing to 69 s.", "r²SCAN single point, 9 runs: from 6 s (9 atoms, 243 k-points, spin-polarised, light settings) to 48 s (18 atoms, 120 k-points, spin-polarised, light settings) on 16 vCPUs, summing to 3.0 min.", "r²SCAN relaxation, 3 runs (9 atoms): from 17 s (768 k-points, 5 steps) to 18 s (315 k-points, spin-polarised, 6 steps) on 16 vCPUs, summing to 53 s.", "r²SCAN single point with band energies (9 atoms, 320 k-points, bands at 465 k-points): 48 s on 16 vCPUs (Intel Xeon).", "r²SCAN single point with density of states (9 atoms, 144 k-points, 1,152-point k-mesh for the density of states): 8 s on 16 vCPUs (Intel Xeon).", "r²SCAN+SOC single point with density of states (9 atoms, 144 k-points, 1,152-point k-mesh for the density of states): 26 s on 16 vCPUs (AMD EPYC).", "Together these used 90 vCPU-minutes."]}}